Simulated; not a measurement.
{"formula": "NaMnBr3", "space_group": "R-3", "property": "electric field gradients and quadrupole couplings", "method": {"name": "r²SCAN+U+rVV10 (U = 1.7 eV on Mn)", "program": "dft", "known_error": "In our tests on 74 crystals, none a known magnet or with a U, 83 quadrupole couplings lay typically 10% from the measured ones, but small ones can be far off, and in four salts with nearly degenerate d orbitals Fe's Mössbauer splittings were mostly 1.6 to 3 times too large."}, "notes": ["The gradients are for atoms at rest. Vzz is the tensor's principal value of largest size. A coupling is the size of eQVzz/h, for the isotope's tabulated quadrupole moment Q (Stone, IAEA, INDC(NDS)-0833, 2021).", "The gradients are those of the magnetic state, whose order, uneven filling of the orbitals or slight distortion can give a site a gradient or an asymmetry that the structure's symmetry forbids. Where it makes a site's atoms differ, the largest is given. An NQR line leaves out the hyperfine field of that order, which would split it.", "The remaining notes are on the crystal's structure and ground state.", "In our tests on five chlorides and bromides, the gap in r²SCAN with a U was up to 1.5 eV too narrow.", "r²SCAN+U+rVV10 can choose the wrong magnetic order, or give one to a crystal that really has none."], "structure": {"cell": {"a": 6.927, "c": 19.562}, "sites": [["Na", "6c", 0, 0, 0.1496], ["Mn", "6c", 0, 0, 0.3386], ["Br", "18f", 0.008, 0.3653, 0.9216]], "relaxed_in": "r²SCAN+U+rVV10 (U = 1.7 eV on Mn)", "starting_structure": "a calculated one, made by putting other elements into a structure from the Materials Project or the Crystallography Open Database and relaxing it with the learned potential PET-OMat"}, "values": {"sites": {"Na": {"Vzz_1e21_V_per_m2": 0.0}, "Mn": {"Vzz_1e21_V_per_m2": 0.128, "asymmetry": 0.0, "isotope": "55Mn", "quadrupole_coupling_size_MHz": 1.02, "highest_NQR_line_MHz": 0.307}, "Br": {"Vzz_1e21_V_per_m2": -13.2, "asymmetry": 0.34, "Vzz_axis": "at 88° to its shortest bond (to Mn)", "isotope": "79Br", "quadrupole_coupling_size_MHz": 98.3, "highest_NQR_line_MHz": 50.1}}}, "ground_state": {"method": "r²SCAN+U+rVV10", "program": "dft", "energy_above_hull_meV_per_atom": 23, "magnetic_order": "antiferromagnetic"}, "notes_on_the_results": {"notes": ["By Löwdin's projections, Br's p orbital along the axis of Vzz holds 1.95 electrons, and the two across it 1.86 each on average. These counts move charge from anions to cations, so they compare only between sites with like neighbours, and to about 0.03 electron. In our tests an imbalance of under 0.2 electron followed the gradient poorly.", "At Na, Vzz is under 0.005 in size, and is counted as zero."]}, "run_times": {"this_property": ["r²SCAN+U+rVV10 single point with electric field gradients (20 atoms, 98 k-points, spin-polarised): 38 s on 16 vCPUs (Intel Xeon).", "r²SCAN+U+rVV10 single point (20 atoms, 98 k-points, spin-polarised): 85 s on 16 vCPUs (Intel Xeon).", "Together these used 33 vCPU-minutes."]}}